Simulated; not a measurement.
{"formula": "C6H4LiNO3", "space_group": "C2/c", "property": "band gap under pressure", "method": {"name": "r²SCAN+rVV10, from cells of slightly less and more volume with the shape and atoms relaxed, at 0 K", "program": "dft", "known_error": "In our tests of r²SCAN on nine mostly stiff crystals without moments, the gap's dE/d ln V was on average 1.0 eV from the measured one and its dE/dP 7 meV per GPa, though a soft crystal's error per GPa can be many times that."}, "notes": ["The remaining notes are on the crystal's structure and ground state.", "The gap in r²SCAN+rVV10 is typically 20 to 30% too narrow, by our tests."], "caution": "Some of these results are doubtful; see the notes after them.", "values": {"gap_slope_with_pressure_meV_per_GPa": -62.3, "gap_slope_with_log_volume_eV": 0.98, "least_direct_gap_slope_with_log_volume_eV": 1.24, "hydrostatic_bulk_modulus_GPa": 15.7}, "structure": {"cell": {"a": 15.767, "b": 8.467, "c": 10.759, "beta": 123.04}, "sites": [["Li", "8f", 0.052, 0.0649, 0.4436], ["C", "8f", 0.0779, 0.328, 0.9926], ["C", "8f", 0.1191, 0.3803, 0.2341], ["C", "8f", 0.1503, 0.0299, 0.7785], ["C", "8f", 0.1737, 0.3709, 0.0323], ["C", "8f", 0.2155, 0.4234, 0.2769], ["C", "8f", 0.2449, 0.4209, 0.1761], ["O", "8f", 0.0398, 0.2931, 0.4463], ["O", "8f", 0.0867, 0.005, 0.6422], ["O", "8f", 0.1329, 0.0168, 0.8785], ["N", "8f", 0.0509, 0.3342, 0.0924], ["H", "8f", 0.0192, 0.2849, 0.8845], ["H", "8f", 0.0917, 0.3744, 0.3072], ["H", "8f", 0.1932, 0.3635, 0.9505], ["H", "8f", 0.2324, 0.0405, 0.6091]], "relaxed_in": "r²SCAN+rVV10", "starting_structure": "a measured one from the Crystallography Open Database"}, "ground_state": {"method": "r²SCAN+rVV10", "program": "dft", "energy_above_hull_meV_per_atom": 313, "band_gap_eV": 3.02, "magnetic_order": "none"}, "notes_on_the_results": {"notes": ["With 2% less and more volume (steps of 0.02 in ln V), and the shape and atoms relaxed, the pressure changes by +0.35 and −0.28 GPa, which is a bulk modulus of 15.7 GPa. Each 1% of volume changes a by 0.08%, b by 0.58% and c by 0.11%, and the angles too.", "The r²SCAN+rVV10 gap changes by −19 meV when squeezed and by +20 meV when stretched, so dE/d ln V is 0.98 eV and dE/dP is −62.3 meV per GPa.", "The least direct gap changes by −26 meV when squeezed and by +23 meV when stretched, so its dE/d ln V is 1.24 eV and its dE/dP is −78.8 meV per GPa.", "Its elastic constants didn't settle whether the structure is mechanically stable, and these results are for it with its symmetry kept.", "A slope of under 1 eV in the volume is within the method's error, so even its sign is unsure."]}, "run_times": {"this_property": ["r²SCAN+rVV10 relaxation in a fixed cell, 9 runs (60 atoms, 72 k-points): from 22 s (2 steps) to 51 s (7 steps) on 16 vCPUs (AMD EPYC), summing to 5.6 min.", "r²SCAN+rVV10 single point with band energies, 3 runs (60 atoms, 18 k-points, bands at 26 k-points): 13 to 15 s each on 16 vCPUs (AMD EPYC), summing to 41 s.", "Together these used 1.7 vCPU-hours."]}}